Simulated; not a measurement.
{"formula": "TlCuOsCl6", "space_group": "C2", "property": "refractive index and optical absorption", "method": {"name": "r²SCAN+rVV10 by independent particles, moved to HSE06's gap, without excitons, local fields, phonons or spin–orbit coupling", "program": "dft", "known_error": "In our test on PbTe, whose gap spin–orbit coupling nearly closes, this method falsely made it a solar cell of 28% efficiency."}, "notes": ["Spin–orbit coupling, which is left out, may change the gap and this spectrum.", "The onsets share the error of HSE06's gap. In our tests on 44 magnetic insulators of 3d metals, HSE06 missed the measured gap, mostly an edge of absorption, by 0.7 eV on average, and was usually too wide.", "Coordinates of k are in the reciprocal axes of the conventional cell.", "The remaining notes are on the crystal's structure and ground state.", "r²SCAN binds monovalent Cu in halides too weakly against divalent Cu and the metal, by 0.3 to 0.5 eV for each Cu atom in our tests against measurement. So it makes the real CuCl, CuBr and CuI unstable, and halides with less Cu too stable.", "Without a U, the gap in r²SCAN+rVV10 of a compound with moments on an open d shell can be several times too narrow.", "With spin–orbit coupling a gap in r²SCAN+rVV10 is usually too narrow, so it needn't be nearer the real one than the gap without.", "The magnetic orders were compared without spin–orbit coupling, which is strong on Os, and can change which is lowest.", "r²SCAN+rVV10 can choose the wrong magnetic order, or give one to a crystal that really has none."], "caution": "Some of these results are doubtful; see the notes after them.", "values": {"refractive_index_at_long_wavelengths": 2.73, "electronic_permittivity": 7.65, "refractive_index_at_589_nm": 1.43, "refractive_index_at_589_nm_by_polarisation": {"along a": 0.78, "along b": 1.5, "along c": 2.0}, "birefringence_at_long_wavelengths": 1.017, "birefringence_at_589_nm": 1.219, "abbe_number": null, "onset_of_direct_absorption_at_1_per_μm_eV": 0.96, "onset_above_band_gap_eV": 0.08, "onset_of_direct_absorption_at_10_per_μm_eV": 1.04, "direct_absorption_at_589_nm_per_μm": 3.2, "efficiency_of_an_ideal_solar_cell_0.5_μm_thick_by_direct_absorption_percent": 25.0}, "structure": {"cell": {"a": 6.453, "b": 10.503, "c": 6.941, "beta": 92.59}, "sites": [["Tl", "2a", 0, 0, 0], ["Cu", "2b", 0, 0.6884, 0.5], ["Os", "2b", 0, 0.3484, 0.5], ["Cl", "4c", 0.1335, 0.5182, 0.6957], ["Cl", "4c", 0.159, 0.203, 0.7099], ["Cl", "4c", 0.1961, 0.841, 0.6729]], "relaxed_in": "r²SCAN+rVV10", "starting_structure": "a calculated one from the Alexandria database"}, "ground_state": {"method": "r²SCAN+rVV10", "program": "dft", "energy_above_hull_meV_per_atom": 85, "magnetic_order": "ferromagnetic"}, "notes_on_the_results": {"notes": ["Spin–orbit coupling takes much of r²SCAN+rVV10's gap, so this spectrum, which lacks it, may be far from the real one.", "Every transition is moved up by 0.73 eV, which makes the least direct gap 0.96 eV, as in HSE06. The band gap in HSE06 is 0.88 eV, and without phonons nothing is absorbed between the two.", "The transition across r²SCAN+rVV10's least direct gap, at a point near k = (0.3, 0.06, 0.01), is weak: its Kane energy 2|p|²/m is 0.04 eV, as a mean over polarisations. No transition at that point up to 3.0 eV higher has a mean Kane energy of 1 eV. But absorption is strong just above that gap, so the transition across the least direct gap doesn't describe the edge.", "The polarisations' onsets lie close together: their spread, from where one reaches 1 per μm to where all do, is 0.03 eV.", "Up to 8 eV, the mean ε₂, smoothed by 0.1 eV, has peaks of 15 at 1.2 eV, 0.54 at 2.7 eV and 2.1 at 3.8 eV.", "Light of 589 nm lies above the direct gap, so the index there is the real part of a complex one, which we haven't tested and which can change fast with the wavelength. The mean index rises by 0.4860 from 656 to 486 nm, for an Abbe number of 0.9, which doesn't count, since the crystal absorbs at or near those wavelengths.", "The mean indices, the absorption, its onsets and the efficiency are from n and k averaged over the three principal polarisations, whose permittivities are the eigenvalues of the complex tensor. The electronic permittivity is the mean of those eigenvalues in the static limit, and so needn't be the mean index squared. At 589 nm the three polarisations have indices of 0.79, 1.50 and 2.00, and coefficients 4πk/λ of 4.3, 5.0 and 0.44 per μm. Where the polarisations differ much, a real film or powder can be far from their mean, depending on its grains' size and orientation.", "Sunlight (AM1.5G) offers 52.1 mA/cm² above the band gap of 0.88 eV, of which a film 500 nm thick on a mirror, with no reflection at its front, absorbs 46.2 by direct transitions. With only the radiative loss of a perfect absorber with that gap, a film's efficiency would be 25.0%. That is as uncertain as the absorption near the edge.", "The shift exceeds the gap that it corrects, so the strength of the absorption near the edge is uncertain. Where that absorption is strong, the index is uncertain too, even at long wavelengths. In a magnet one shift for all transitions is crude, and those within an ion's own shell, which colour many such crystals, are missing. With Tl, spin–orbit coupling could lower the edge by anything from almost nothing to about 1.2 eV, and no value from this spectrum is corrected for that. If p, d or f levels of Tl and Os form a band edge, spin–orbit coupling mixes them, which can brighten a weak or forbidden transition, though not one that parity forbids.", "The remaining notes are on the crystal's structure and ground state.", "The crystal's relaxation began in space group P312 with 9 atoms in the primitive cell, and didn't keep that symmetry."]}, "run_times": {"this_property": ["HSE06 single point with band energies, 4 runs (9 atoms, 32 k-points, spin-polarised): from 36 s (bands at 5 k-points) to 61 s (bands at 15 k-points) on 16 vCPUs (Intel Xeon), summing to 3.1 min.", "PBEsol+U single point, 4 runs (9 atoms, 12 k-points, spin-polarised): 9 to 18 s each on 4 vCPUs (Intel Xeon), summing to 55 s.", "PBEsol+U search for the lowest filling of the orbitals (9 atoms, 12 k-points, spin-polarised, light settings): 87 s on 4 vCPUs (Intel Xeon).", "r²SCAN+rVV10 single point with independent-particle optics (9 atoms, 180 k-points, 45-point k-mesh for the optics, 94 bands, k·p interpolation between the k-points, spin-polarised): 38 s on 16 vCPUs (Intel Xeon).", "r²SCAN+rVV10 single point with independent-particle optics (9 atoms, 180 k-points, 1 k-point for the optics, 17 empty bands, spin-polarised): 49 s on 16 vCPUs (AMD EPYC).", "Together these used 83 vCPU-minutes."]}}